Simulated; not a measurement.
{"formula": "CoSeO4·5H2O", "space_group": "P-1", "property": "surface energy and band edges", "of": {"face": "(0 1 1)", "termination": "O (out of OH2), with 2 H (out of OH2) at 0.21 Å and H at 0.64 Å beneath it as cut"}, "method": {"name": "r²SCAN+U+rVV10 (U = 2.3 eV on Co) on a slab, with HSE06 for the band edges that are marked so", "program": "dft", "known_error": "Magnets with a gap are untested, and on ten faces of other crystals ionisation energies were on average 0.8 eV too low in r²SCAN and 0.4 eV off in HSE06, and up to 1.7 and 1.1 too low. No slab in those tests had a U."}, "notes": ["The slab was started in the crystal's magnetic order, and no other was tried at the face.", "The band edges are the crystal's own, and leave out the face's states in the gap.", "Layers, chains or molecules can stay where the learned potential left them, with forces under the limit, so the outer atoms' moves are unsure.", "The moments are sizes, for each element's outermost atoms, however deep those lie. Each is within a sphere whose radius is about 0.4 of its atom's shortest bond, so a change in that bond at the face changes the value by that alone.", "The cut isn't flat, but goes round some atoms.", "The cut breaks only hydrogen bonds, 12.0 H···O (1.69 to 1.86 Å) per nm², for the two new faces together.", "In the slab's middle, the orbitals that have a U started from the crystal's own filling. Near its faces they went on from a thinner slab's, which had started from that too. The free atoms were slightly shaken. The outer ions' other fillings weren't searched, and one may lie lower.", "The slab is bare and stoichiometric. A learned potential (PET-OMat) chose its cut and starting positions, from which r²SCAN+U+rVV10 relaxed it, with its middle held. A reconstruction may have been missed.", "The remaining notes are on the crystal's structure and ground state.", "In our tests on oxides, the gap in r²SCAN with a U missed measured ones by 0.5 eV on average, and was about as often too wide as too narrow.", "r²SCAN+U+rVV10 can choose the wrong magnetic order, or give one to a crystal that really has none."], "caution": "Some of these results are doubtful; see the notes after them.", "structure": {"cell": {"a": 6.16, "b": 6.263, "c": 10.448, "alpha": 76.26, "beta": 81.86, "gamma": 70.99}, "sites": [["Co", "1a", 0, 0, 0], ["Co", "1g", 0, 0.5, 0.5], ["H", "2i", 0.1091, 0.1583, 0.709], ["H", "2i", 0.1052, 0.3138, 0.0949], ["H", "2i", 0.1681, 0.6217, 0.8866], ["H", "2i", 0.2244, 0.789, 0.5109], ["H", "2i", 0.2693, 0.9395, 0.298], ["H", "2i", 0.2449, 0.6087, 0.6475], ["H", "2i", 0.3015, 0.1062, 0.3772], ["H", "2i", 0.3454, 0.1596, 0.6293], ["H", "2i", 0.3498, 0.1742, 0.8711], ["H", "2i", 0.4399, 0.898, 0.8944], ["Se", "2i", 0.3569, 0.528, 0.2109], ["O", "2i", 0.0278, 0.7321, 0.9164], ["O", "2i", 0.145, 0.6922, 0.5754], ["O", "2i", 0.1753, 0.791, 0.1733], ["O", "2i", 0.1797, 0.1961, 0.6209], ["O", "2i", 0.2923, 0.4109, 0.3646], ["O", "2i", 0.3056, 0.0327, 0.9018], ["O", "2i", 0.3522, 0.3646, 0.1104], ["O", "2i", 0.3476, 0.9437, 0.3715], ["O", "2i", 0.3822, 0.4479, 0.7967]], "relaxed_in": "r²SCAN+U+rVV10 (U = 2.3 eV on Co)", "starting_structure": "a calculated one from the Materials Project", "slab": {"atoms": 126, "thickness_A": 16.6, "surface_cell": {"a": 6.16, "b": 10.83, "gamma": 87.0}}}, "values": {"surface_energy_J_per_m2": 0.32, "ionisation_energy_eV": 6.74, "electron_affinity_eV": 3.29, "ionisation_energy_hse06_eV": 7.26, "electron_affinity_hse06_eV": 2.79, "gap_at_face_eV": 3.34, "filled_surface_states_above_valence_top_eV": 0.11, "tensile_surface_stress_averaged_over_directions_N_per_m": 0.5, "outer_atoms_move_out_from_slab_middle_A": {"O": -0.14}, "moment_within_spheres_of_topmost_atoms_μB": {"Co": 2.62}, "their_moment_within_spheres_in_the_crystal_μB": {"Co": 2.62}}, "ground_state": {"method": "r²SCAN+U+rVV10", "program": "dft", "energy_above_hull_meV_per_atom": 0, "magnetic_order": "ferromagnetic", "kind_of_order_is_decided_in_this_method": false}, "notes_on_the_results": {"notes": ["Relaxing moves H atoms by up to 1.1 Å, so the values are of a face that has rearranged, and may no longer end as it was cut.", "In HSE06 the crystal and the slab may have their open shells in different states, so its band edges are less sure.", "The remaining notes are on the crystal's structure and ground state.", "The magnetic order is undecided, since the lowest states are too close to rank with confidence."]}, "run_times": {"this_property": ["The learned potential PET-OMat, first guess at the structure, which DFT may not use (42 atoms): 14 s on 4 vCPUs (AMD EPYC).", "The learned potential PET-OMat, screening and relaxations of candidate slabs, 4 runs: from 4.4 min (at most 96 atoms, 1 face) to 22 min (at most 200 atoms, 9 faces) on 16 vCPUs, summing to 43 min.", "r²SCAN+U+rVV10 relaxation in a fixed cell, 9 runs (spin-polarised): from 31 s (42 atoms, 40 k-points, 6 steps) to 4.6 min (210 atoms, 6 k-points, cell with vacuum, 6 steps) on 16 vCPUs, summing to 17 min.", "r²SCAN+U+rVV10 single point, 11 runs (spin-polarised): from 11 s (42 atoms, 40 k-points) to 2.3 min (210 atoms, 8 k-points, cell with vacuum) on 16 vCPUs, summing to 7.8 min.", "r²SCAN+U+rVV10 single point with band energies, 5 runs (spin-polarised): from 9 s (42 atoms, 18 k-points, bands at 1 k-point) to 5.1 min (210 atoms, 8 k-points, bands at 17 k-points, cell with vacuum) on 16 vCPUs, summing to 9.9 min.", "HSE06 single point with band energies (42 atoms, 18 k-points, bands at 2 k-points, spin-polarised): 66 s on 16 vCPUs (AMD EPYC).", "HSE06 single point, 2 runs (spin-polarised, cell with vacuum): 3.0 min (126 atoms, 2 k-points) and 3.0 min (84 atoms, 4 k-points) on 16 vCPUs (AMD EPYC).", "Together these used 23 vCPU-hours.", "These runs were for 3 cuts of its faces together."]}}